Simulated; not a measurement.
{"formula": "SnS", "space_group": "Pnma", "property": "the electronic permittivity and Born charges in a chosen functional, on the same structure", "method": {"name": "the electrons' response, starting from the crystal as relaxed in r²SCAN+rVV10", "program": "our DFT code", "settings": {"functional": "r2scan"}, "run_in": "r²SCAN", "as_run": ["Our DFT code calculated the response to a field by perturbation theory in r²SCAN, on the structure from r²SCAN+rVV10."], "by_quantity": ["birefringence: r²SCAN, on the structure from r²SCAN+rVV10, of the electrons alone, at long wavelengths; in size", "electronic permittivity: r²SCAN, on the structure from r²SCAN+rVV10", "refractive index: r²SCAN, on the structure from r²SCAN+rVV10, of the electrons alone, at long wavelengths"], "in_general": "Perturbation theory in the chosen functional, with no U, gives the electrons' response to a uniform field, with local fields and exchange and correlation. The structure and magnetic order stay the ground state's, so a difference between functionals is the electrons' alone. Against about 20 crystals' measurements, the mean permittivity in PBEsol was typically 10% high, in r²SCAN 4% high and in HSE06 2% off, more at narrow gaps. Our DFT code, or in a repeat VASP, gives the permittivity and the Born charges, and our own scripts impose the crystal's symmetry and the charges' sum rule, and take square roots for the indices."}, "notes": ["Our DFT code calculated the response to a field by perturbation theory in r²SCAN, on the structure from r²SCAN+rVV10."], "values": {"electronic_permittivity_in_r²SCAN": 12.46, "refractive_index_in_r²SCAN": 3.53, "birefringence_in_r²SCAN": 0.279}, "structure": {"cell": {"a": 11.177, "b": 3.956, "c": 4.444}, "sites": [["Sn", "4c", 0.1186, 0.25, 0.1289], ["S", "4c", 0.3501, 0.25, 0.0154]], "relaxed_in": "r²SCAN+rVV10", "starting_structure": "a measured one from the Crystallography Open Database"}, "notes_on_the_results": {"notes": ["Electronic permittivity ε∞, with the ions held: 12.58 along a, 13.38 along b and 11.41 along c, with a mean of 12.46. Well below the gap and above the vibrations, the mean gives a refractive index of 3.530, and the birefringence is 0.279. Light that passes straight through the layers has indices of 3.378 and 3.658, which differ by 0.279.", "Born charges in e, as means over directions: Sn +3.48 (principal values +2.98, +3.73 and +3.73), S −3.48 (principal values −4.13, −3.73 and −2.58)."]}, "run_times": {"this_calculation": ["Our DFT code, r²SCAN single point (8 atoms, 120 k-points): 4 s on 4 vCPUs (AMD EPYC).", "Our DFT code, r²SCAN DFPT permittivity and Born charges with their ground state (8 atoms, 120 k-points, 1,024-point non-uniform k-mesh for the field's response in a reduced basis): 3.4 min on 16 vCPUs (AMD EPYC).", "Together these used 55 vCPU-minutes."]}}